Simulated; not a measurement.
{"formula": "CaSO4", "space_group": "Cmcm", "property": "refractive index and optical absorption", "method": {"name": "r²SCAN by independent particles, moved to HSE06's gap, without excitons, local fields, phonons or spin–orbit coupling", "program": "dft", "known_error": "In our tests on 54 crystals with direct gaps over 1.2 eV, it missed the refractive index measured below the gap by 3% on average, while Abbe numbers were about a quarter too high, and absorption near the edge was often only half the measured."}, "notes": ["The onsets share the error of HSE06's gap. In our tests on 19 crystals other than halides to which it gave over 6 eV, HSE06 missed the measured gap, mostly an edge of absorption, by 0.65 eV on average, and was usually too narrow.", "The remaining notes are on the crystal's structure and ground state.", "The gap in r²SCAN is typically 20 to 30% too narrow, by our tests."], "values": {"refractive_index_at_long_wavelengths": 1.62, "electronic_permittivity": 2.63, "refractive_index_at_589_nm": 1.63, "refractive_index_at_589_nm_by_polarisation": {"along a": 1.62, "along b": 1.66, "along c": 1.62}, "birefringence_at_long_wavelengths": 0.04, "birefringence_at_589_nm": 0.042, "abbe_number": 81, "onset_of_direct_absorption_at_1_per_μm_eV": 8.95, "onset_above_band_gap_eV": 0.86, "onset_of_direct_absorption_at_10_per_μm_eV": 9.0, "direct_absorption_at_589_nm_per_μm": 0, "efficiency_of_an_ideal_solar_cell_0.5_μm_thick_by_direct_absorption_percent": 0.0}, "measured": ["Measured: electronic permittivity 2.5 (anhydrite, polycrystal, at optical frequencies).", "Measured: electronic permittivity 2.5 (anhydrite, polycrystal, optical frequencies).", "Measured: refractive index 1.575 (anhydrite, at 589 nm, single value).", "Measured: refractive index 1.576 (at 589 nm).", "Measured: refractive index 1.58 (anhydrite, at 589 nm, single listed index).", "Measured: refractive index 1.57 (anhydrite).", "Measured: refractive index 1.57 (anhydrous).", "Measured: size of the birefringence 0.044 (anhydrite, at 589 nm).", "Measured: size of the birefringence 0.045 (anhydrite, at 589 nm)."], "structure": {"cell": {"a": 7.005, "b": 6.204, "c": 7.012}, "sites": [["Ca", "4c", 0, 0.1494, 0.25], ["S", "4c", 0, 0.6531, 0.25], ["O", "8f", 0, 0.2037, 0.5812], ["O", "8g", 0.1702, 0.5121, 0.25]], "relaxed_in": "r²SCAN", "starting_structure": "a measured one from the Crystallography Open Database"}, "ground_state": {"method": "r²SCAN", "program": "dft", "energy_above_hull_meV_per_atom": 0, "magnetic_order": "none"}, "notes_on_the_results": {"notes": ["Every transition is moved up by 1.18 eV, which makes the least direct gap 8.60 eV, as in HSE06. The band gap in HSE06 is 8.09 eV, and without phonons nothing is absorbed between the two.", "The transition across r²SCAN's least direct gap, at Γ, is forbidden or nearly so: its Kane energy 2|p|²/m is under 0.01 eV. The first transition at that point whose mean Kane energy is 1 eV or more lies 1.24 eV higher.", "Direct absorption that is under 1 per μm, but can still matter in a thick piece, begins at the least direct gap of 8.60 eV.", "The polarisations' onsets lie close together: their spread, from where one reaches 1 per μm to where all do, is 0.04 eV.", "Up to 16 eV, the mean ε₂, smoothed, has peaks of 3.3 at 10.1 eV, 4.7 at 11.8 eV and 3.0 at 14.9 eV."]}, "run_times": {"this_property": ["HSE06 single point (12 atoms, 32 k-points): 8 s on 16 vCPUs (AMD EPYC).", "r²SCAN single point with independent-particle optics, 2 runs (12 atoms, 108 k-points): 9 s (1 k-point for the optics, 36 empty bands) and 60 s (49 empty bands) on 4 vCPUs.", "Together these used 6.7 vCPU-minutes."]}}